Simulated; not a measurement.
{"formula": "Pt2AuZn8", "space_group": "Immm", "property": "optical response and colour of a metal", "method": {"name": "r²SCAN", "program": "dft", "known_error": "In our tests on 21 metals, its reflectance near 633 nm missed the measured one by 4 percentage points in the median, but by 19 to 28 in copper, TiN and AuAl₂, and in an earlier test by 38 in VN."}, "notes": ["The spectrum is that of independent particles, without local fields or spin–orbit coupling. The free electrons' damping isn't calculated, but taken as 0.1 eV. The transitions between bands are smeared by 0.1 eV, and their lifetimes, which would smooth peaks and dips, are left out.", "A reflectance is a flat surface's at normal incidence, and the colour is that of its mirror reflection in daylight. They and ε are means over polarisations. The film is free-standing and has that mean ε, and the sunlight is AM1.5G. The sphere is far smaller than the wavelength, and a value for a range is a mean over photon energy. The dip is the lowest clear local minimum from 390 to 750 nm, and its place is only rough.", "The lowest plasmon is taken as the first energy at which ε₁ rises through zero with an ε₂ under 2, or under 5 if that zero is sharp. The strongest peak of energy loss can lie far higher. Over 8 eV ε₁ often grazes zero, so the plasmon can be many eV wide, and another zero could have counted. Its energy hasn't been tested against measurement."], "values": {"unscreened_plasma_energy_of_free_electrons_eV": 6.51, "least_unscreened_plasma_energy_over_polarisations_eV": 5.19, "polarisation_of_plasmon_and_onset": "along a", "lowest_plasmon_eV": 13.09, "interband_onset_eV": null, "reflectance_percent": {"450 nm": 53, "550 nm": 69, "633 nm": 76, "650 nm": 77}, "permittivity_at_633_nm": {"ε1": -16, "ε2": 15}, "dip_in_reflectance": {"wavelength_nm": 430, "reflectance_percent": 51}, "interband_ε2": {"0.5 eV": 73, "0.75 eV": 60, "1 eV": 48, "1.25 eV": 32, "1.5 eV": 26, "2 eV": 14, "3 eV": 11, "5 eV": 5.2}, "plasmonic_quality_−ε1/ε2_at_633_nm": 1.1, "colour_CIELAB": {"L*": 87, "a*": 0, "b*": 14, "C*": 14}, "sunlight_absorbed_by_an_opaque_piece_percent": 26, "daylight_through_a_10_nm_film_percent": 29, "width_of_hyperbolic_range_eV": 0.0, "absorption_of_a_small_sphere_in_water_um2_per_um3": {"400 to 700 nm": 20, "700 to 1350 nm": 2.4}, "mean_interband_ε2_from_800_to_2500_nm": 46}, "structure": {"cell": {"a": 4.074, "b": 7.086, "c": 11.428}, "sites": [["Pt", "4i", 0, 0, 0.3031], ["Au", "2a", 0, 0, 0], ["Zn", "4h", 0, 0.1898, 0.5], ["Zn", "4j", 0.5, 0, 0.1521], ["Zn", "8l", 0, 0.2846, 0.1537]], "relaxed_in": "r²SCAN", "starting_structure": "a calculated one from the Alexandria database"}, "ground_state": {"method": "r²SCAN", "program": "dft", "energy_above_hull_meV_per_atom": 32, "magnetic_order": "none"}, "notes_on_the_results": {"notes": ["The free electrons' plasma energy is 6.51 eV (7.3 along a, 6.8 along b and 5.2 along c). The plasmon is given for light polarised along a, where the crystal conducts best. With the transitions between bands, the lowest plasmon lies at 13.09 eV, where that polarisation's ε₁ rises through zero and ε₂, with the free electrons' part, is 1.5.", "For light polarised along a, the ε₂ of the transitions between bands is already over 1 at 0.3 eV, the lowest energy that is looked at, so no onset is given. A clear window, in which it stays under 1 just above the plasmon, is looked for only where the plasmon lies under 5 eV.", "At 633 nm, depending on the polarisation, it reflects 80% along a, 77% along b and 72% along c, a contrast of 8 points.", "The absorption of a small sphere of it in water has no strong, clear peak between 0.5 and 5 eV, but rises to 100 μm² per μm³ by 5 eV. The sphere's plasmon needs ε₁ near −3.5 and a small ε₂."]}, "run_times": {"this_property": ["r²SCAN single point with independent-particle optics (11 atoms, 432 k-points, 139 bands, k·p interpolation between the k-points): 2.6 min on 4 vCPUs (AMD EPYC)."]}}